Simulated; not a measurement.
{"formula": "RbK2LiH4", "space_group": "Cmcm", "property": "relaxed structure and formation energy", "method": {"name": "r²SCAN", "program": "dft", "known_error": "On compounds other than oxides and halides in our tests, it missed measured formation enthalpies by 0.06 eV per atom and volumes by 1.6% on average. Its competing phases and elements may have used any of our builds. Put on one zero, their energies agreed within 0.13 meV per atom in nine of ten, but about one magnetic run in fifty ended in another state."}, "notes": ["A learned potential took the relaxation's first steps, and DFT finished it. No distortion of lower symmetry was looked for, except any that an order of spins or orbitals brings, so the crystal may be unstable against one.", "The hull is built from a list of measured and predicted phases of these elements, in the same method. Most of those were relaxed by a learned potential and then loosely by DFT, which in a few left the potential's cell as it was.", "The formation energy leaves out zero-point energy, which matters with so much hydrogen.", "A label such as H1 counts that element's sites, in the structure's order.", "The formation energy is relative to bcc Rb, bcc K, bcc Li and H₂ molecules.", "Our list of phases has no other structure of this formula, so none was compared.", "The gap in r²SCAN is typically 20 to 30% too narrow, by our tests."], "structure": {"cell": {"a": 3.847, "b": 12.995, "c": 13.207}, "sites": [["Rb", "4c", 0, 0.0993, 0.25], ["K", "8f", 0, 0.3651, 0.0459], ["Li", "4c", 0, 0.819, 0.25], ["H", "4a", 0, 0, 0], ["H", "4c", 0, 0.3992, 0.25], ["H", "8f", 0, 0.2635, 0.6349]], "relaxed_in": "r²SCAN", "before_relaxation": {"source": "a calculated one from the Alexandria database", "space_group": "Cmcm", "cell": {"a": 3.838, "b": 12.971, "c": 13.197}, "sites": [["Rb", "4c", 0, 0.0998, 0.25], ["K", "8f", 0, 0.3654, 0.0461], ["Li", "4c", 0, 0.8192, 0.25], ["H", "4a", 0, 0, 0], ["H", "4c", 0, 0.398, 0.25], ["H", "8f", 0, 0.2644, 0.6348]]}}, "values": {"formation_energy_eV_per_atom": -0.292, "energy_above_hull_meV_per_atom": 35, "cohesive_energy_eV_per_atom": 1.96, "band_gap_eV": 3.77, "gap_is_direct": false, "least_direct_gap_eV": 3.8, "density_g_per_cm3": 1.76, "volume_Å3_per_atom": 20.63, "magnetic_order": "none", "dimensions_of_bonding": 3, "is_polar": false, "nearest_neighbours_Å": {"Li–H": 1.86, "K–H": 2.67, "Rb–H": 3.03}, "neighbours": {"Rb": "8 H (4 at 3.03, 2 at 3.23 and 2 at 3.54 Å) and 2 Li at 3.44 Å (Li–Rb–Li 68°)", "K": "6 H (2 at 2.67, 2 at 2.73 and 2 at 2.81 Å) [KH₆ octahedron, angles 72 to 97°]", "Li": "4 H (2 at 1.86 and 2 at 2.19 Å) [LiH₄, with angles of 106, 110 and 123°]", "H1": "4 K at 2.67 Å and 2 Rb at 3.54 Å", "H2": "2 Li at 2.19 Å (123° apart), 2 K at 2.73 Å and 2 Rb at 3.23 Å", "H3": "1 Li at 1.86 Å, 3 K (1 at 2.73 and 2 at 2.81 Å) and 2 Rb at 3.03 Å"}, "shortest_distances_of_other_pairs_Å": {"K–Li": 3.36, "K–K": 3.71, "Rb–Rb": 3.85, "Li–Li": 3.85}, "lowest_mixture_of_other_formulas": [{"formula": "KH", "space_group": "Fm-3m", "share_of_atoms": 0.5, "formation_energy_eV_per_atom": -0.292, "structure_is_from": "the Materials Project"}, {"formula": "LiH", "space_group": "Fm-3m", "share_of_atoms": 0.25, "formation_energy_eV_per_atom": -0.468, "structure_is_from": "the Materials Project"}, {"formula": "RbH", "space_group": "Fm-3m", "share_of_atoms": 0.25, "formation_energy_eV_per_atom": -0.257, "structure_is_from": "the Materials Project"}], "energy_above_that_mixture_meV_per_atom": 35}, "notes_on_the_results": {"notes": ["Through its 4 H, Li shares corners with 2 Li (Li–H–Li 123°). That count leaves out Rb and K.", "No moments survive from a start with parallel spins.", "The band gap is indirect, from a point near k = (0.53, 0.08, 0) to a point near k = (0.41, 1, 0). At their nearest, the two edges' k-points lie 0.11 Å⁻¹ apart. The least direct gap lies at a point near k = (0.43, 0.92, 0). Here k is in the reciprocal axes of the conventional cell."]}, "run_times": {"relaxation_and_ground_state": ["The learned potential PET-MAD, first guess at the structure, which DFT may not use (16 atoms): 11 s on 4 vCPUs (Intel Xeon).", "r²SCAN single point, 2 runs (16 atoms): 23 s (40 k-points, spin-polarised) and 29 s (180 k-points) on 4 vCPUs (Intel Xeon).", "r²SCAN relaxation (16 atoms, 40 k-points, 4 steps): 7 s on 16 vCPUs (Intel Xeon).", "r²SCAN single point with band energies (16 atoms, 40 k-points, bands at 51 k-points): 10 s on 16 vCPUs (Intel Xeon).", "r²SCAN single point with band energies, 2 runs (16 atoms, 40 k-points): 13 s (bands at 32 k-points) and 16 s (bands at 10 k-points) on 4 vCPUs (Intel Xeon).", "Together these used 11 vCPU-minutes."]}}